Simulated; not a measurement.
{"material": "amorphous Mg₀.₇Y₀.₃O₁.₁₅ on Si", "family": "amorphous insulators on silicon, germanium and other cubic channels", "design": {"channel": "Si", "host": "Mg", "guest": "Y", "share": 0.3, "nitrogen": 0}, "what": "band alignment of amorphous Mg₀.₇Y₀.₃O₁.₁₅ and Si(001), as the mean of 10 stacks", "method": "A stack is periodic, with two abrupt interfaces on Si(001), and has no native oxide, interlayer, hydrogen or fixed charge. The insulator has just enough extra anions to take the electrons of the faces' cut bonds. The insulator was melted and quenched between the faces by the learned potential PET-MAD, with every mass set to 25 u, under restraints that keep the channel whole, its back bonds free of anions, the anions apart and the film unpolarised. Then r²SCAN relaxed it for up to about eight steps at one k-point, with the channel's inner planes held, and lined up the two sides by the potentials at their atoms. The insulator's edges are medians over 6 cells of the glass alone, which PET-MAD quenched and r²SCAN relaxed. They are from PBE0 with 1/ε∞ of exact exchange, in one snapshot of PET-MAD's zero-point and 300 K vibrations. The channel's edges are HSE06's at r²SCAN's lattice, with the valence edge raised as spin–orbit coupling raises r²SCAN's. The code is our DFT code, but for the channel's lattice and spin–orbit shift and the glass's ε∞, which are VASP's. The optical permittivity is from r²SCAN in VASP.", "check_against_measurements": {"summary": "This method failed its check, against internal photoemission from one group on 12 channels and photoemission from seven groups on silicon. Between channels, a change in the insulator's conduction edge over the channel's valence edge was 0.68 eV off (root mean square), where 0.5 was allowed and predicting no change gives 0.70. A change of insulator was 0.69 eV off for electrons, against 0.64, and 0.87 for holes, against 0.92. Without silica, both were about twice as far off as predicting no change. Against internal photoemission, the conduction edges of insulators other than silica lay 0.5 eV too low on silicon, on average, and 0.5 eV too high on germanium. Barriers for holes were 0.7 eV too high on average, and Al₂O₃'s and HfO₂'s on silicon 0.9 to 2.3 eV too high. Nine of the alloy channels weren't compared, SiGe among them. The channel's gap, which the barrier for electrons subtracts, is unchecked, as are the density, the permittivity and the bonds.", "properties": {}}, "caveats": ["The potential feels no long-range field, and it sets where the ions near the interface end up, and so the interface's dipole. Melting eight pairs again in r²SCAN moved their mean barriers by up to 0.7 eV, and the standard errors leave that out.", "A stack has a gap if r²SCAN gives it over 0.3 eV at its one k-point. The others are averaged in, and the mean is unsound if they are the majority.", "By our own rule, a cell is partly crystallised if its cations' strongest Bragg peak is over half a perfect crystal's. Glassy ones have 0.15 to 0.4 of it, and some lie between.", "The hybrid's gaps of these glasses can miss those of real films by about 2 eV either way. Silica's is 9.9 eV against a measured 8.9 (Afanas'ev and Stesmans, 2000)."], "against_photoemission": "This very pair wasn't compared. In the check's MgO on Si, the insulator's conduction edge over the channel's valence edge is 0.80 eV below one group's measured value, and the barrier for holes is 0.31 eV above what follows from that group's gap of the insulator. This design may miss by another amount.", "percent_of_stacks_with_a_gap": 100.0, "channel_gap_ev": 1.117, "values": {"electron_barrier_ev": 1.595, "hole_barrier_ev": 2.962, "insulator_gap_ev": 5.674, "density_g_cm3": 3.701, "optical_permittivity": 3.216}, "standard_errors_of_sampling": {"electron_barrier_ev": 0.143, "hole_barrier_ev": 0.148, "insulator_gap_ev": 0.057, "density_g_cm3": 0.022, "optical_permittivity": 0.014}, "standard_deviation_between_stacks_ev": 0.426, "with_the_glass_edges_from": {"r2scan": {"electron_barrier_ev": 0.995, "hole_barrier_ev": 1.544}, "hse06": {"electron_barrier_ev": 1.177, "hole_barrier_ev": 2.327}, "dielectric_dependent_pbe0_at_rest": {"electron_barrier_ev": 1.677, "hole_barrier_ev": 3.115}}, "partly_crystallised_but_counted_with_the_rest": {"stacks": "0 of 10", "cells_of_the_glass": "0 of 6"}, "definitions": "The barrier for holes is the channel's valence edge less the insulator's, and that for electrons is the insulator's conduction edge less the channel's. By our own rule, the glass's valence edge passes over one filled level for every 20 anions, which in oxides usually puts it 0.2 to 0.7 eV under the highest, and with nitrogen can put it further. Its conduction edge passes over up to as many empty levels that are spread over fewer than ten atoms.", "run_times": ["r²SCAN and HSE06 on the channel's crystal in our DFT code (8 atoms): 26 s on 16 vCPUs (Intel Xeon).", "melt, quench and vibrations of the glass with PET-MAD, 6 runs (116 atoms): 1,567 to 2,259 s each on 4 vCPUs (AMD EPYC).", "r²SCAN relaxation of the glass in our DFT code, 6 runs (116 atoms): 139 to 597 s each on 16 vCPUs (AMD EPYC, Intel Xeon).", "levels of the glass in our DFT code, once with HSE06 and twice with dielectric-dependent PBE0, 6 runs (116 atoms): 293 to 658 s each on 16 vCPUs (AMD EPYC, Intel Xeon).", "melt and quench of the insulator on the channel with PET-MAD, 10 runs (233 atoms): 1,091 to 3,109 s each on 16 vCPUs (AMD EPYC, Intel Xeon).", "r²SCAN relaxation of the stack in our DFT code, 10 runs (233 atoms): 112 to 345 s each on 16 vCPUs (AMD EPYC, Intel Xeon)."]}